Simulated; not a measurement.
{"formula": "CaMn(HAsO4)2·2H2O", "space_group": "P-1", "property": "magnetocrystalline anisotropy and orbital moments", "method": {"name": "r²SCAN with spin–orbit coupling, in the projected form, by second variation", "program": "dft", "known_error": "On insulators with first-row d³ or high-spin d⁵ ions in our tests, it missed the measured anisotropy by up to 0.35 meV per magnetic atom. On eight of those in the DFT code, second variation missed by up to 0.13 meV, which was half of that crystal's measured value, and gave the wrong sign for one with a tiny anisotropy. r²SCAN has no unique form for spins that can tilt. On 60 random magnets with small cells, in the DFT code but with older PAW data and coarser k-meshes, the spin–orbit part in its multicollinear form, which we trust less, differed from the projected form's by a median of 21%, and had the other sign for 6. In the projected form, second variation came within 10% of self-consistent runs for 56 of the 58 of those that had both."}, "notes": ["Spin–orbit coupling is added to the collinear state by second variation. In r²SCAN the spin moments within atomic spheres are Mn ±4.24 μB. This calculation leaves out the U, so its moments and gap differ from the ground state's. Without spin–orbit coupling, and on a rough k-mesh, the gap is about 2.4 eV.", "The anisotropy is for 0 K, and includes the dipolar energy.", "The remaining notes are on the crystal's structure and ground state.", "In our tests on oxides of divalent Mn or Ni, the gap in r²SCAN with a U was mostly too narrow, by up to 1.8 eV.", "r²SCAN+U+rVV10 can choose the wrong magnetic order, or give one to a crystal that really has none."], "values": {"anisotropy_constant_MJ_per_m3": 0.015, "anisotropy_energy_meV_per_magnetic_atom": 0.02, "easy_axis": "[0.84 1 0.05]", "hard_axis": "[1 −0.81 0.20]", "direction_is_clear_of_the_known_error": false}, "structure": {"cell": {"a": 6.938, "b": 7.566, "c": 8.389, "alpha": 83.77, "beta": 82.16, "gamma": 81.4}, "sites": [["Ca", "2i", 0.1297, 0.393, 0.1711], ["Mn", "2i", 0.3348, 0.6545, 0.4228], ["H", "2i", 0.1483, 0.1048, 0.9444], ["H", "2i", 0.2432, -0.0336, 0.6857], ["H", "2i", 0.2213, 0.0175, 0.104], ["H", "2i", 0.2924, 1.0176, 0.341], ["H", "2i", 0.4245, 0.716, 0.0524], ["H", "2i", 0.5013, 0.9267, 0.2643], ["As", "2i", 0.1662, 0.2696, 0.5799], ["As", "2i", 0.3654, 0.6324, 0.8185], ["O", "2i", 0.0546, 0.6291, 0.3456], ["O", "2i", 0.1365, 0.1196, 0.0593], ["O", "2i", 0.1602, 0.1925, 0.402], ["O", "2i", 0.1799, 0.5276, 0.9102], ["O", "2i", 0.2333, 0.092, 0.7214], ["O", "2i", 0.3072, 0.765, 0.6534], ["O", "2i", 0.341, 0.403, 0.5729], ["O", "2i", 0.3627, 0.9101, 0.2867], ["O", "2i", 0.4166, 0.7836, 0.9462], ["O", "2i", 0.4222, 0.5092, 0.205]], "relaxed_in": "r²SCAN+U+rVV10 (U = 1.7 eV on Mn)", "starting_structure": "a measured one from the Crystallography Open Database"}, "ground_state": {"method": "r²SCAN+U+rVV10", "program": "dft", "energy_above_hull_meV_per_atom": 10, "magnetic_order": "antiferromagnetic"}, "notes_on_the_results": {"notes": ["In the calculated order, spins are opposed in all of the Mn–Mn pairs at 3.31 Å. The real crystal's pattern can be another.", "The easiest direction comes out as [0.84 1 0.05]. Spins along [−0.37 0.02 1] cost 0.0200 meV per magnetic atom more, and along [1 −0.81 0.20], the hardest, 0.0622. The barrier between the first two is K = 0.0149 MJ/m³. K is less than semilocal functionals usually miss by in an insulator, so which direction is easier isn't settled.", "In meV per magnetic atom, the energy along [−0.37 0.02 1] less that along [0.84 1 0.05] is made of +0.0130 from spin–orbit coupling in second variation and +0.0070 from the dipolar fields between the atoms (without a sample's shape). Half the change in each element's spin–orbit energy is Ca +0.0001, Mn +0.0096, H +0.0000, As +0.0030, O +0.0004. That splits what two elements cause together equally between them, and would add up to the first part if second order were exact.", "Orbital moments projected on orthogonalised (Löwdin) atomic orbitals are all under 0.002 μB.", "The dipolar part is summed over the spin density of the run without spin–orbit coupling. It leaves out each atom's field on itself, taking an atom to be all the points that lie nearest to it. With touching spheres as the atoms, it would be +0.0065 meV per magnetic atom, in place of +0.0070.", "In its projected form, r²SCAN sees the spin density only along the direction that is being tested, so a tilt of the spins away from that direction has no exchange field.", "The finest k-mesh has 96 points, with a smearing of 0.05 eV. The directions are compared by their free energies at that smearing. The PAW data and the cutoff, of 594 eV, are the defaults of the DFT code."]}, "run_times": {"this_property": ["r²SCAN single point (80 atoms, 12 k-points, spin-polarised): 32 s on 16 vCPUs (Intel Xeon).", "NumPy and SciPy, dipolar sum over the spin density: 43 s on 16 vCPUs (Intel Xeon).", "r²SCAN single point with force-theorem magnetic anisotropy, continued from the converged state, 2 runs (80 atoms, 12 k-points, spin-polarised): 1.8 min and 6.7 min (96-point k-mesh for the non-self-consistent bands) on 16 vCPUs (Intel Xeon).", "Together these used 2.6 vCPU-hours."]}}